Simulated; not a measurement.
{"formula": "BaAuH2", "space_group": "P2_1/c", "property": "electric field gradients and quadrupole couplings", "method": {"name": "r²SCAN", "program": "dft", "known_error": "These runs use's own PAW data, which differ from the ground state's."}, "notes": ["The gradients are for atoms at rest. Vzz is the tensor's principal value of largest size. A coupling is the size of eQVzz/h, for the isotope's tabulated quadrupole moment Q (Stone, IAEA, INDC(NDS)-0833, 2021). A site's number counts its element's sites in the structure's order.", "Spin–orbit coupling is left out, which can move the gradients at and beside Au. In our tests it moved some heavy elements' by next to nothing, and Bi's in Bi₂Se₃ by over half.", "Our tests had no ²H.", "The remaining notes are on the crystal's structure and ground state.", "The gap in r²SCAN is typically 20 to 30% too narrow, by our tests."], "caution": "Some of these results are doubtful; see the notes after them.", "values": {"sites": {"Ba": {"Vzz_1e21_V_per_m2": -4.24, "asymmetry": 0.82, "isotope": "137Ba", "quadrupole_coupling_size_MHz": 24.2, "highest_NQR_line_MHz": 13.4}, "Au": {"Vzz_1e21_V_per_m2": -83.8, "asymmetry": 0.17, "Vzz_axis": "towards a neighbouring H", "isotope": "197Au", "quadrupole_coupling_size_MHz": 1108, "highest_NQR_line_MHz": 557}, "H1": {"Vzz_1e21_V_per_m2": 0.88, "asymmetry": 0.08, "isotope": "2H", "quadrupole_coupling_size_MHz": 0.061, "highest_NQR_line_MHz": 0.047}, "H2": {"Vzz_1e21_V_per_m2": -0.079, "asymmetry": 0.91, "isotope": "2H", "quadrupole_coupling_size_MHz": 0.0055, "highest_NQR_line_MHz": 0.0053}}}, "structure": {"cell": {"a": 4.93, "b": 7.187, "c": 8.388, "beta": 91.94}, "sites": [["Ba", "4e", 0.2342, 0.1369, 0.1636], ["Au", "4e", 0.3044, 0.6094, 0.045], ["H", "4e", 0.0749, 0.7332, 0.5996], ["H", "4e", 0.2817, 0.036, 0.8407]], "relaxed_in": "r²SCAN", "starting_structure": "a calculated one from the Alexandria database"}, "ground_state": {"method": "r²SCAN", "program": "dft", "energy_above_hull_meV_per_atom": 15, "magnetic_order": "none"}, "notes_on_the_results": {"notes": ["By Löwdin's projections in the DFT code, Au's d orbitals hold 9.67 electrons, and dxy + dx²−y² − (dxz + dyz)/2 − dz² is +0.16, with z along the axis of Vzz. These counts move charge from anions to cations, so they compare only between sites with like neighbours, and to about 0.03 electron. A positive imbalance makes Vzz more positive, but uneven p orbitals, which aren't counted, often outweigh it.", "The gradient at Au is less sure than the known error says. Those of linear gold(I) were 11 to 38% too small, and those of square-planar gold(III) up to 1.9 mm/s off, most of all where the measured one is near zero.", "Where the asymmetry is near 1, Vzz's sign and axis say little."]}, "run_times": {"this_property": ["r²SCAN single point with electric field gradients (16 atoms, 144 k-points): 66 s on 4 vCPUs (Intel Xeon).", "r²SCAN single point (16 atoms, 144 k-points): 15 s on 16 vCPUs (Intel Xeon).", "Together these used 8.4 vCPU-minutes."]}}